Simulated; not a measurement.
{"formula": "LiMgAs", "space_group": "F-43m", "property": "electronic permittivity and Born charges", "method": {"name": "HSE06 perturbation theory, with the ions held, on the structure from r²SCAN", "program": "dft", "known_error": "In our tests of HSE06 on 19 crystals without moments, the electronic permittivity was typically 2% from the measured one, and at worst 35% too low."}, "notes": ["The indices and the reflectance, at normal incidence, hold well below the gap and above the vibrations, and the polarisability is by Clausius and Mossotti's relation.", "The structure's stability wasn't tested in HSE06.", "The remaining notes are on the crystal's structure and ground state.", "The gap in r²SCAN is typically 20 to 30% too narrow, by our tests."], "values": {"electronic_permittivity": 6.95, "refractive_index": 2.64, "principal_refractive_indices": [2.636, 2.636, 2.636], "birefringence": 0.0, "reflectance_below_the_gap": 0.202, "electronic_polarisability_Å3_per_formula_unit": 9.29, "electronic_permittivity_tensor": [[6.95, 0, 0], [0, 6.95, 0], [0, 0, 6.95]], "born_charges_e": [{"site": "Li", "mean": 0.92}, {"site": "Mg", "mean": 1.81}, {"site": "As", "mean": -2.74}]}, "structure": {"cell": {"a": 6.164}, "sites": [["Li", "4a", 0, 0, 0], ["Mg", "4b", 0.5, 0.5, 0.5], ["As", "4c", 0.25, 0.25, 0.25]], "relaxed_in": "r²SCAN", "starting_structure": "a calculated one from the Materials Project"}, "ground_state": {"method": "r²SCAN", "program": "dft", "energy_above_hull_meV_per_atom": 0, "magnetic_order": "none"}, "run_times": {"this_property": ["HSE06 single point (3 atoms, 4×4×4 k-mesh): 5 s on 16 vCPUs (AMD EPYC).", "HSE06 DFPT permittivity and Born charges with their ground state (3 atoms, 4×4×4 k-mesh, 6×6×6 k-mesh for the field's response in a reduced basis, 8×8×8 k-mesh for the sum of the electric susceptibility, 3×3×3 k-mesh for the exact exchange in that response): 45 s on 16 vCPUs (AMD EPYC).", "Together these used 13 vCPU-minutes."]}}